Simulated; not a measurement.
{"property": "adsorption energy", "adsorbate": "CoCp(CO)2", "adsorbate_name": "dicarbonyl(cyclopentadienyl)cobalt", "adsorbate_formula": "C7H5CoO2", "surface": "Ru(0001), with a quarter layer of O in hcp hollows (2×2)", "series": ["Adsorption of compounds of Co on Ru(0001), with a quarter layer of O in hcp hollows (2×2), changing the ligands", "Adsorption of CoCp(CO)2 on metals with adsorbed O, changing the metal, with its usual cover of O", "Adsorption of CoCp(CO)2 on the metals, nitrides and oxides that meet in selective deposition, changing the surface", "Adsorption of CoCp(CO)2 on Ru(0001), changing how the surface is ended"], "definition": "The energy of the slab with one adsorbate, less those of the relaxed clean slab and the free adsorbate, so that a negative one means binding. It has no zero-point, thermal or spin–orbit term.", "method": "Plane-wave PAW DFT, with a dipole correction and Gaussian smearing of 0.2 eV, extrapolated to none. r²SCAN+rVV10 relaxed the slabs at a cutoff of 570 eV with a shifted 2×2 mesh, and their energies are single points with a shifted 3×3 mesh. rev-vdW-DF2 and vdW-DF2 each relaxed the lowest structure and its references again, with no search of its own (so a looser form may be lower in it) and with the slab scaled to its own lattice, at 510 eV (570 for vdW-DF2). The free adsorbate is in a box, at Γ with 0.01 eV of smearing, relaxed from a conformer that the learned potential OrbMol chose. The DFT code's cutoffs are the middle of a smooth edge, and its single points have its search for lower electronic states. The slab's runs have no spin, and that with the adsorbate was tested for a magnetic state.", "slab": "The slab was cut from the bulk crystal, with 4 atomic layers. The lowest 2 are held at the bulk's places. Its cell has 64 Ru and 4 O, and one adsorbate on one side, which is 0.99 per nm².", "search": "The learned potential PET-MAD with D3 and another learned potential proposed poses from 240 starts and 48 further moves. DFT took a few steps in 14 trials, and went on to relax 2. The search was for the whole molecule, and didn't look for its reactions, whose products may lie much lower. A further search with PET-MAD, from 80 more starts, let the molecule's ligands slip on its metal, and DFT's trials include its best whole poses. Starts were put in contact, so a barrier may lie between the gas and a structure here.", "known_errors": "This sort of face wasn't checked against measurements. On others r²SCAN+rVV10 mostly bound small adsorbates too strongly, with mean errors of 23% for atoms, radicals and CO on bare metals, 31% for other molecules there and 41% on bare conducting compounds. Against the RPA on its own structures, on Cu, Ru, Mo and TiN, r²SCAN+rVV10 bound molecules more strongly by 0.42 eV on average (44%, in 38 cases), and atoms and radicals by 0.45 eV (12%, in 17). rev-vdW-DF2 did so by 21% and 13%. In 70 random cases, two searches that were at least as thorough as this one differed by over 0.05 eV in five (by up to 1.2 eV, or about 50%), and in a sixth only one of them found a minimum with the molecule whole. So a lower structure is missed in a few per cent or more. In 25 cases, 1.3 to 2 times the area moved the energy by 0.02 eV on average (1%), and 0.19 at most. On ten metallic faces two more held layers moved CO's and O's energies by 0.06 eV on average (2%), and by 0.13 at most.", "adsorption_energy_eV": {"r²SCAN+rVV10": -3.42, "rev-vdW-DF2": -3.0, "vdW-DF2": -1.15}, "agreement": "The 3 functionals agree on the sign. They span 2.27 eV, or 66% of r²SCAN+rVV10's value.", "log10_of_the_desorption_rate_per_s": {"about": "Only an estimate, which takes the binding energy for the barrier. Its prefactor of 1e16 per second is assumed, and could be off by two or three powers of ten. Each 0.1 eV of error in the energy is about another, and r²SCAN+rVV10 mostly binds too strongly, so the true rate is probably higher, and may lie outside the range. A reaction may come first.", "150 °C": {"r²SCAN+rVV10": -25, "range_over_the_functionals": [-25, 2]}, "300 °C": {"r²SCAN+rVV10": -14, "range_over_the_functionals": [-14, 6]}}, "in_r²SCAN+rVV10": {"geometry": {"about": "A bond here is a distance within 0.4 Å of the sum of two covalent radii, or 0.3 Å with H.", "binding": "Its Co is bonded to 2 Ru of the surface; 2 of its C are each bonded to 3 Ru of the surface; 2 of its O are each bonded to 1 Ru of the surface.", "bonds_to_the_surface": {"adsorbate Co (which had bonds to 7 C) to surface Ru (which had 1 O among its neighbours)": {"ang": [2.6, 2.61], "bond_index_ICOBI": [0.26, 0.26]}, "adsorbate C (which had bonds to 1 Co and 1 O) to surface Ru (which had 1 O among its neighbours)": {"ang": [2.11, 2.12, 2.13, 2.14], "bond_index_ICOBI": [0.46, 0.45, 0.43, 0.42]}, "adsorbate C (which had bonds to 1 Co and 1 O) to surface Ru": {"ang": [2.18, 2.2], "bond_index_ICOBI": [0.3, 0.28]}, "adsorbate O (which had bonds to 1 C) to surface Ru": {"ang": [2.17, 2.17], "bond_index_ICOBI": [0.27, 0.27]}}, "height_of_its_lowest_C_over_the_outermost_O_ang": 0.35, "its_most_changed_bonds_free_and_adsorbed_ang": {"Co–C": [[1.716, 1.883], [1.714, 1.88], [2.063, 2.089], [2.052, 2.073]], "C–O": [[1.15, 1.243], [1.15, 1.242]], "C–C": [[1.441, 1.426], [1.405, 1.417], [1.437, 1.427], [1.415, 1.423]]}, "largest_move_in_the_slab_but_for_H_ang": {"O": 0.24}, "shortest_distance_to_its_periodic_images_ang": 5.75}, "parts_of_the_energy_eV": {"straining_the_slab": 0.59, "straining_the_adsorbate": 2.71, "between_its_periodic_images_without_the_slab": 0.0, "joining_the_two_in_those_shapes": -6.72}, "rVV10's_term_within_the_whole_eV": -0.96, "bader_charges_e": {"net_on_the_adsorbate's_atoms": -0.73, "at_its_closest_bonds_before_and_after": {"adsorbate Co (which had bonds to 7 C)": [0.67, 0.66], "surface Ru (which had 1 O among its neighbours)": [0.24, 0.3], "adsorbate C (which had bonds to 1 Co and 1 O)": [0.97, 0.43], "adsorbate O (which had bonds to 1 C)": [-1.19, -1.13]}}, "dipole_of_the_free_adsorbate_debye": 3.1, "work_function_clean_and_covered_eV": [5.29, 4.34], "d_band_centre_of_the_clean_site_from_the_fermi_level_eV": {"Ru": -1.81}, "structure": {"about": "In Å, from the slab's nearest atom, with z along the outward normal.", "cell_ang": [[10.788, 0.0, 0.0], [-5.394, 9.343, 0.0], [0.0, 0.0, 28.0]], "adsorbate": ["Co 1.48 -0.87 2.04", "C 2.86 -2.00 3.11", "C 3.06 -0.62 3.38", "C 1.85 -0.11 3.94", "C 0.91 -1.16 4.02", "C 1.53 -2.34 3.50", "H 3.58 -2.68 2.67", "H 3.94 -0.05 3.13", "H 1.67 0.93 4.20", "H -0.11 -1.08 4.35", "H 1.06 -3.30 3.36", "C 1.41 0.87 1.33", "O 1.44 2.00 1.86", "C -0.07 -1.65 1.31", "O -1.03 -2.24 1.86"], "nearest_atoms_of_the_slab": ["Ru 0.00 0.00 0.00", "Ru 2.68 -0.03 -0.12", "Ru 1.37 -2.31 -0.13", "Ru -1.39 -2.35 -0.28", "Ru 1.34 2.37 -0.28", "O 4.18 0.86 0.96", "O 1.35 -4.04 0.96", "O -1.54 0.89 1.01", "Ru 4.03 -2.33 -0.29", "Ru 4.06 2.44 -0.23", "Ru -0.08 -4.74 -0.22", "Ru -2.80 -0.02 -0.21", "Ru -1.38 2.44 -0.21", "O -4.04 -3.90 0.93", "Ru -2.62 -4.72 -0.22", "Ru 2.78 -4.72 -0.21", "Ru 0.04 -1.54 -2.30", "Ru 1.35 0.73 -2.30", "Ru -4.06 -2.25 -0.21", "Ru 5.47 -0.05 -0.21", "Ru -0.08 4.64 -0.21"]}}, "as_the_other_functionals_relaxed_it": {"rev-vdW-DF2": {"lattice_longer_by_percent": 0.5, "bond_from_its_Co_to_Ru_ang": 2.61}, "vdW-DF2": {"lattice_longer_by_percent": 3.6, "binding": "2 of its C are each bonded to 3 Ru of the surface; its Co is bonded to 2 Ru of the surface; 2 of its O are each bonded to 1 Ru of the surface.", "bond_from_its_C_to_Ru_ang": 2.2}}, "orbital_levels_from_the_vacuum_eV": {"about": "An empty level within 1.2 eV of the vacuum is left out.", "r²SCAN+rVV10": {"free_adsorbate": {"highest_filled": -5.24, "lowest_empty": -2.22}}}, "runs_below": "They are those on the slab with its adsorbate, and any that ran out of memory. The references' had like inputs, and are left out with their warnings. The first steps were stopped after six on purpose, which the DFT code can call a failure.", "run_times": ["relaxations with a learned potential, and not DFT (83 atoms): 41 s on one shared H100.", "search for poses with the learned potential PET-MAD-S 1.6.0 and D3, 2 runs (83 atoms): 1,158 to 1,318 s each on 16 vCPUs (AMD EPYC).", "r²SCAN+rVV10 first steps from several poses in the DFT code, 4 runs (83 atoms): 474 to 2,020 s each on 8 vCPUs (AMD EPYC, Intel Xeon).", "r²SCAN+rVV10 relaxation, 4 runs (83 atoms): 141 to 1,460 s each on 8 vCPUs (Intel Xeon).", "r²SCAN+rVV10 single point (83 atoms): 1,448 s on 16 vCPUs (Intel Xeon).", "r²SCAN+rVV10 single point (83 atoms): 459 s on 8 vCPUs (AMD EPYC).", "rev-vdW-DF2 relaxation (83 atoms): 567 s on 8 vCPUs (Intel Xeon).", "rev-vdW-DF2 single point (83 atoms): 122 s on 8 vCPUs (AMD EPYC).", "vdW-DF2 relaxation (83 atoms): 681 s on 8 vCPUs (AMD EPYC).", "vdW-DF2 single point (83 atoms): 107 s on 8 vCPUs (AMD EPYC)."]}